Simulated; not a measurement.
{"material": "amorphous Si₇₉Zr₂₁ oxynitride with 56% N", "family": "silicate glasses and oxynitrides", "design": {"base": "Si", "second": "Zr", "second_percent": 21, "third": null, "third_percent": 0, "fourth": null, "fourth_percent": 0, "nitrogen": 56}, "nominal_atomic_percent": {"N": 34.15, "O": 26.83, "Si": 30.83, "Zr": 8.2}, "method": "One cell of this glass, which learned potentials quenched from the melt and DFT then relaxed. One cell's values scatter about the glass's. Springs kept the hot anions from pairing. So fast a quench leaves more disorder than a real glass has, and the composition may really crystallise or unmix. VASP then calculated the cells in r²SCAN+rVV10 at one k-point, without spin. A cell counts as relaxed if no force is over 0.15 eV/Å. A learned potential proposes how the ions follow a strain or a field, and directions in which it slides are pinned. That can leave one cell's modulus a fifth too high. The moduli are Voigt's averages, an upper bound. Neighbours are counted within 1.32 times the cation's usual distance to its three nearest anions, and their means are over the cations. The mean bond length averages each kind of bond's median. The formation energy is from the elements' crystals and molecules, whose runs had their own cutoff and k-meshes, with no correction. The electrons' responses are plain r²SCAN's. The spectrum is of independent electrons on a finer mesh, with the empty bands raised by HSE06's shift. Tauc's line is fitted where α is 30,000 to 200,000 per cm, and no gap is given where it ends well below the cells' lowest transitions. The index is at 633 nm, from ε∞ in a finite field, with that spectrum's dispersion.", "check_against_measurements": {"summary": "Against measurements on dense films and bulk glasses of oxides and oxynitrides, this method's mean error, and its root-mean-square error in a change, were: density 1% low and 5% (45 cases); Young's modulus 18% low and 21% (29 cases); index 1% high and 3% (34 cases); dielectric constant κ 3% low and 37% (76 cases); Tauc gap 13% low and 23% (31 cases, and 1 with no value). Over amorphous materials of all sorts, they were 1% high and 2% for 50 bond lengths, and 1% high and 13% for 53 coordination numbers. No formation energy or thermal conductivity was compared.", "properties": {"density": {"bar": "met", "least_change_taken_as_resolved": "12%"}, "Young's modulus": {"bar": "missed, with an error in a change of 21% (23% among films), against a bar of 11% and 64% for predicting no change", "least_change_taken_as_resolved": "26%"}, "refractive index": {"bar": "missed, with an error in a change of 4.1% among films, against a bar of 3.5% and 19% for predicting no change", "least_change_taken_as_resolved": "7%"}, "dielectric constant κ": {"bar": "missed, with an error in a change of 37% (45% among films), against a bar of 15% and 90% for predicting no change", "least_change_taken_as_resolved": "45%"}, "Tauc gap": {"bar": "missed, with an error in a change of 23%, against a bar of 9% and 39% for predicting no change", "least_change_taken_as_resolved": "26%"}, "mean bond length": {"bar": "missed, with an error in a change of 2.7% among films, against a bar of 2% and 22% for predicting no change", "least_change_taken_as_resolved": "4%"}, "mean coordination number": {"bar": "missed, with an error in a change of 13% (15% among films), against a bar of 10% and 69% for predicting no change", "least_change_taken_as_resolved": "17%"}}}, "atoms_in_the_cell": {"N": 36, "O": 28, "Si": 32, "Zr": 9}, "density_g_per_cm3": 3.573, "youngs_modulus_gpa": 174.579, "mean_coordination": 4.39, "mean_bond_length_angstrom": 1.825, "formation_energy_ev_per_atom": -1.959, "static_dielectric_constant": 10.442, "refractive_index": 2.025, "tauc_gap_ev": 3.8, "bulk_modulus_gpa": 126.612, "shear_modulus_gpa": 68.722, "electronic_dielectric_constant": 3.952, "hse06_gap_between_levels_at_gamma_ev": 3.708, "failures": [], "structure_from_the_learned_potential": {"cubic_cell_side_angstrom": 10.758, "positions_angstrom": {"N": [[0.094, 5.991, 3.26], [6.552, 7.316, 8.23], [4.828, 2.248, 3.921], [0.647, 4.112, 9.639], [6.269, 8.492, 10.75], [3.733, 8.834, 1.142], [7.912, 4.907, 6.995], [2.136, 4.443, 7.377], [5.595, 0.991, 10.246], [8.849, 4.307, 1.964], [10.237, 10.446, 8.295], [7.232, 10.025, 8.177], [6.096, 6.762, 2.505], [7.517, 9.331, 2.321], [8.937, 8.314, 9.666], [3.354, 6.885, 6.711], [8.464, 2.478, 4.455], [3.977, 4.644, 2.512], [6.579, 4.336, 3.721], [8.298, 4.574, 9.834], [0.878, 7.071, 5.315], [4.279, 4.767, 5.208], [1.363, 8.44, 7.745], [1.794, 4.255, 4.602], [4.523, 4.994, 8.335], [6.118, 3.041, 8.171], [8.602, 7.55, 6.455], [3.304, 2.673, 9.214], [10.595, 6.2, 0.492], [3.804, 2.592, 6.506], [9.949, 8.994, 1.233], [6.091, 6.601, 5.431], [6.119, 1.091, 6.303], [2.483, 0.161, 2.077], [2.158, 6.482, 9.38], [0.906, 3.763, 1.971]], "O": [[8.375, 6.056, 4.33], [0.249, 0.976, 0.645], [3.907, 7.401, 4.144], [1.211, 0.509, 4.291], [3.743, 0.244, 5.075], [10.357, 6.224, 8.515], [4.979, 0.068, 2.567], [8.202, 0.567, 10.61], [9.551, 0.29, 3.246], [1.577, 8.356, 2.899], [8.599, 2.358, 7.697], [2.345, 9.14, 5.336], [3.017, 0.309, 10.218], [4.489, 6.44, 0.325], [1.747, 0.414, 6.915], [0.539, 2.303, 8.036], [8.15, 6.796, 0.99], [6.178, 9.034, 5.984], [10.24, 1.192, 5.919], [2.583, 2.369, 3.089], [3.846, 8.429, 9.288], [7.22, 2.108, 2.078], [9.833, 8.537, 3.849], [10.16, 4.99, 5.884], [4.094, 2.166, 1.141], [8.225, 10.535, 5.488], [1.504, 9.125, 10.409], [6.307, 4.763, 0.768]], "Si": [[6.799, 6.049, 3.969], [2.308, 3.99, 2.898], [10.515, 5.013, 1.897], [7.206, 8.577, 9.195], [0.595, 5.438, 4.823], [3.875, 1.361, 2.567], [4.688, 1.528, 5.483], [6.848, 7.649, 6.564], [0.64, 5.781, 9.764], [3.072, 5.781, 8.044], [2.209, 8.209, 9.19], [6.947, 7.946, 1.542], [4.58, 8.039, 10.7], [2.005, 7.862, 6.301], [1.753, 3.272, 8.672], [9.186, 9.463, 2.682], [0.417, 7.624, 3.718], [9.122, 0.934, 4.776], [0.22, 0.832, 7.325], [7.848, 3.26, 3.051], [4.921, 3.929, 3.84], [6.922, 10.371, 6.485], [8.785, 5.94, 5.926], [4.001, 1.587, 10.369], [2.917, 3.951, 5.895], [5.091, 5.601, 1.571], [2.162, 10.756, 5.439], [7.944, 4.956, 0.668], [4.448, 3.287, 8.04], [2.619, 10.014, 0.615], [4.379, 6.466, 5.382], [9.554, 7.588, 0.384]], "Zr": [[0.811, 1.413, 2.473], [7.334, 2.998, 6.297], [9.998, 10.432, 10.353], [6.585, 0.422, 1.299], [7.099, 1.234, 8.958], [9.995, 8.33, 7.806], [9.655, 4.089, 8.354], [3.409, 9.073, 3.184], [6.584, 5.187, 8.637]]}}, "structure_relaxed_by_dft": {"cubic_cell_side_angstrom": 10.749, "positions_angstrom": {"N": [[0.105, 5.981, 3.264], [6.539, 7.299, 8.225], [4.837, 2.236, 3.923], [0.652, 4.111, 9.634], [6.265, 8.482, 10.738], [3.717, 8.824, 1.138], [7.908, 4.904, 6.997], [2.142, 4.434, 7.374], [5.585, 0.969, 10.217], [8.847, 4.307, 1.969], [10.212, 10.433, 8.283], [7.237, 9.995, 8.159], [6.089, 6.75, 2.499], [7.506, 9.326, 2.322], [8.934, 8.306, 9.659], [3.353, 6.883, 6.706], [8.459, 2.481, 4.452], [3.974, 4.632, 2.499], [6.58, 4.332, 3.717], [8.301, 4.575, 9.824], [0.882, 7.065, 5.311], [4.28, 4.76, 5.196], [1.357, 8.443, 7.738], [1.796, 4.249, 4.6], [4.522, 4.995, 8.327], [6.126, 3.056, 8.168], [8.588, 7.542, 6.455], [3.303, 2.672, 9.212], [10.589, 6.195, 0.5], [3.818, 2.594, 6.503], [9.93, 8.989, 1.237], [6.092, 6.586, 5.425], [6.107, 1.083, 6.343], [2.482, 0.166, 2.079], [2.162, 6.49, 9.372], [0.909, 3.755, 1.967]], "O": [[8.378, 6.053, 4.322], [0.258, 0.978, 0.636], [3.905, 7.394, 4.145], [1.194, 0.51, 4.289], [3.739, 0.248, 5.064], [10.356, 6.23, 8.524], [4.977, 0.06, 2.566], [8.184, 0.562, 10.581], [9.539, 0.298, 3.229], [1.572, 8.354, 2.888], [8.598, 2.365, 7.677], [2.335, 9.137, 5.333], [2.995, 0.31, 10.21], [4.493, 6.437, 0.31], [1.747, 0.433, 6.906], [0.522, 2.302, 8.036], [8.138, 6.789, 0.985], [6.152, 9.022, 5.98], [10.215, 1.178, 5.92], [2.586, 2.362, 3.095], [3.843, 8.445, 9.273], [7.206, 2.117, 2.067], [9.827, 8.541, 3.859], [10.158, 4.989, 5.901], [4.096, 2.156, 1.139], [8.19, 10.526, 5.443], [1.483, 9.119, 10.397], [6.306, 4.754, 0.763]], "Si": [[6.8, 6.046, 3.958], [2.312, 3.987, 2.89], [10.512, 5.011, 1.896], [7.203, 8.562, 9.186], [0.6, 5.43, 4.83], [3.871, 1.35, 2.568], [4.697, 1.522, 5.489], [6.833, 7.639, 6.561], [0.654, 5.778, 9.769], [3.073, 5.781, 8.041], [2.209, 8.214, 9.176], [6.932, 7.942, 1.545], [4.573, 8.042, 10.686], [2.005, 7.858, 6.302], [1.751, 3.265, 8.669], [9.173, 9.456, 2.684], [0.417, 7.618, 3.714], [9.11, 0.933, 4.762], [0.212, 0.83, 7.323], [7.843, 3.259, 3.047], [4.923, 3.917, 3.831], [6.911, 10.353, 6.474], [8.777, 5.935, 5.922], [4.0, 1.576, 10.356], [2.918, 3.943, 5.89], [5.084, 5.593, 1.56], [2.159, 0.005, 5.431], [7.945, 4.941, 0.666], [4.45, 3.289, 8.04], [2.598, 10.008, 0.619], [4.379, 6.456, 5.385], [9.543, 7.58, 0.388]], "Zr": [[0.809, 1.422, 2.465], [7.328, 3.014, 6.288], [9.996, 10.42, 10.343], [6.578, 0.421, 1.291], [7.084, 1.221, 8.921], [9.986, 8.309, 7.799], [9.661, 4.075, 8.348], [3.414, 9.053, 3.183], [6.574, 5.19, 8.657]]}}, "run_times": ["melt and quench on the learned potential PET-MAD-S 1.6 (with VASP's single points, to correct its pressure), 6 runs (100 to 105 atoms): 4,110 to 6,162 s each on 4 vCPUs (AMD EPYC, Intel Xeon).", "r²SCAN+rVV10 relaxation in VASP, 6 runs (100 to 105 atoms): 345 to 491 s each on 16 vCPUs (AMD EPYC).", "r²SCAN response to a field in VASP, 4 runs (100 to 105 atoms): 1,441 to 1,636 s each on 16 vCPUs (AMD EPYC).", "r²SCAN+rVV10 force constants in VASP, 4 runs (100 to 105 atoms): 414 to 566 s each on 16 vCPUs (AMD EPYC, Intel Xeon).", "r²SCAN+rVV10 elastic constants in VASP, 6 runs (100 to 105 atoms): 651 to 5,944 s each on 16 vCPUs (AMD EPYC, Intel Xeon).", "HSE06 levels in VASP, 4 runs (100 to 105 atoms): 132 to 183 s each on 16 vCPUs (AMD EPYC, Intel Xeon).", "r²SCAN optical spectrum in VASP, 4 runs (100 to 105 atoms): 463 to 571 s each on 16 vCPUs (AMD EPYC, Intel Xeon)."]}